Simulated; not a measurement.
{"formula": "Pd5AuAs", "space_group": "P4/mmm", "property": "Mössbauer parameters", "of": {"nucleus": "197Au"}, "method": {"name": "r²SCAN", "program": "dft", "known_error": "Those of linear gold(I) were 11 to 38% too small, and those of square-planar gold(III) up to 1.9 mm/s off, most of all where the measured one is near zero."}, "notes": ["Spin–orbit coupling is left out, which can move the gradients at and beside Au. In our tests it moved some heavy elements' by next to nothing, and Bi's in Bi₂Se₃ by over half."], "caution": "The crystal's structure or ground state is in some doubt; see the notes after the results.", "values": {"sites": {"Au": {"isomer_shift_mm_per_s": null, "quadrupole_splitting_mm_per_s": 0.58, "Vzz_1e21_V_per_m2": 5.5, "asymmetry": 0, "Vzz_axis": "along c"}}}, "structure": {"cell": {"a": 3.993, "c": 7.03}, "sites": [["Pd", "1a", 0, 0, 0], ["Pd", "4i", 0, 0.5, 0.2906], ["Au", "1c", 0.5, 0.5, 0], ["As", "1d", 0.5, 0.5, 0.5]], "relaxed_in": "r²SCAN", "starting_structure": "a calculated one from the Alexandria database"}, "ground_state": {"method": "r²SCAN", "program": "dft", "energy_above_hull_meV_per_atom": 15, "magnetic_order": "none"}, "notes_on_the_results": {"notes": ["The parameters are for atoms at rest. Velocities are for the γ ray of 77.3 keV. The splitting has the sign of eQVzz, for the ground level's tabulated quadrupole moment Q of +547 mb (Stone, IAEA, INDC(NDS)-0833, 2021).", "At Au the isomer shift comes out as +1.08 mm/s.", "By Löwdin's projections in the DFT code, Au's d orbitals hold 9.72 electrons, and dxy + dx²−y² − (dxz + dyz)/2 − dz² is +0.01, with z along the axis of Vzz. These counts move charge from anions to cations, so they compare only between sites with like neighbours, and to about 0.03 electron. A positive imbalance makes Vzz more positive, but uneven p orbitals, which aren't counted, often outweigh it.", "The isomer shift is against a source in Pt, from the density at the nucleus by a straight line that is fitted to the measured shifts of 12 sites. It misses those by nearly a fifth of their range, so the shift isn't given as a value.", "The remaining notes are on the crystal's structure and ground state.", "The crystal lies 15 meV per atom above another structure of this formula, one built by analogy with a form of Pd₅CuAs, in space group P4/mmm too but with its atoms arranged differently."]}, "run_times": {"this_property": ["r²SCAN single point with electric field gradients (7 atoms, 3,584 k-points): 2.5 min on 4 vCPUs (Intel Xeon).", "r²SCAN single point with electric field gradients on a coarser k-mesh as a check (7 atoms, 1,690 k-points): 57 s on 4 vCPUs (Intel Xeon).", "r²SCAN single point (7 atoms, 810 k-points): 36 s on 4 vCPUs (Intel Xeon).", "Together these used 16 vCPU-minutes."]}}